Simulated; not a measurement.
{"formula": "Ba2CoTeO6", "space_group": "C2/m", "property": "orbital make-up of the electronic states", "method": {"name": "r²SCAN+U (U = 2.3 eV on Co), with Löwdin's projections of the states", "program": "our DFT code", "known_error": "In our tests on eleven compounds of Cr to Ni, VASP's U, which acts on other orbitals than our DFT code's, gave the d states 1 to 9 points more of the valence edge, in one made the lowest empty state another band's, and moved the d states' centre up by up to 0.4 eV and the anion's p down by up to 0.6 in the five where those were compared, while another choice of orbitals often changes a share by 10 to 60% of itself."}, "notes": ["Our DFT code projects the states on free atoms' orbitals, made orthogonal by Löwdin's method, and our own script averages over energy, so counts and shares are approximate.", "A shell's centre is the mean energy of the middle 80% of its filled states, over all its element's atoms, and its marks are the means around their 10% and 90% points. Its count includes its share of the bonds, so a formally empty shell has one too.", "What a shell has below the lowest energy that is counted, as in the 2s bands of N, O and F, is left out, so its count can be short.", "Energies are from the valence-band top, and states are counted down to −12 eV, or −17 for Ba 5p and Te 5s. A shell may have gaps between its marks, so its centre is a mean and needn't be a level. Weight in a distant band can pull a mark far out, and the centre too.", "The U lowers the filled states of the shell that it acts on and raises the empty ones, so these figures depend on its size.", "The shares of the highest filled and the lowest empty state are means over any states that are degenerate with them. Those within 0.3 eV can differ, since a flatter band nearby can outweigh that state.", "The rest of the states lies in shells that aren't named, such as most elements' outer s, or in no orbital, as between the atoms. At the lowest empty state it is so large that the named shells are a poor description. Most metals' empty p shells aren't projected on, so their neighbours' counts and shares take in part of that weight.", "The empty d shell of Ba is projected on for the shares, and not for the counts.", "The d shell of Ba is wide enough to take in part of the neighbours' states, so its weight in the filled states can be too high.", "These states are calculated without spin–orbit coupling, which would split Ba 5p and Te 5p.", "The remaining notes are on the crystal's structure and ground state.", "In our tests on oxides, the gap in r²SCAN with a U missed measured ones by 0.5 eV on average, and was about as often too wide as too narrow.", "r²SCAN+U can choose the wrong magnetic order, or give one to a crystal that really has none.", "With a U, an order of the d orbitals can distort a crystal far more than it really does."], "caution": "The crystal's structure or ground state is in some doubt; see the notes after the results.", "structure": {"cell": {"a": 10.09, "b": 5.801, "c": 14.312, "beta": 90.14}, "sites": [["Ba", "4i", 0.0008, 0, 0.7508], ["Ba", "4i", 0.3303, 0, 0.3998], ["Ba", "4i", 0.3334, 0, 0.0887], ["Co", "2a", 0, 0, 0], ["Co", "4i", 0.3359, 0, 0.6487], ["Te", "2c", 0, 0, 0.5], ["Te", "4i", 0.3334, 0, 0.8403], ["O", "4i", 0.1601, 0, 0.5738], ["O", "4i", 0.1739, 0, 0.9141], ["O", "4i", 0.4857, 0, 0.7577], ["O", "8j", 0.073, 0.2343, 0.4195], ["O", "8j", 0.0884, 0.2611, 0.084], ["O", "8j", 0.2416, 0.2716, 0.2445]], "relaxed_in": "r²SCAN+U (U = 2.3 eV on Co)", "starting_structure": "a calculated one from the Open Quantum Materials Database"}, "values": {"filled_shells": {"Ba 5p": {"electrons_per_atom": 5.9, "centre_eV": -11.0, "lower_mark_eV": -11.4, "upper_mark_eV": -9.9}, "Co 3d": {"electrons_per_atom": 7.2, "centre_eV": -2.74, "lower_mark_eV": -5.2, "upper_mark_eV": -0.3}, "Te 5s": {"electrons_per_atom": 0.7, "centre_eV": -9.63, "lower_mark_eV": -10.7, "upper_mark_eV": -8.1}, "Te 5p": {"electrons_per_atom": 1.2, "centre_eV": -5.73, "lower_mark_eV": -6.4, "upper_mark_eV": -3.6}, "O 2p": {"electrons_per_atom": 5.2, "centre_eV": -2.59, "lower_mark_eV": -6.1, "upper_mark_eV": -0.9}}, "shares_within_0.3_eV_of_the_valence_band_top_percent": {"Co 3d": 56, "O 2p": 41, "Ba 5d": 1, "the rest": 1}, "shares_within_0.3_eV_of_the_conduction_band_bottom_percent": {"O 2p": 29, "Te 5s": 23, "Co 3d": 6, "Ba 5d": 2, "Te 5p": 1, "the rest": 39}, "shares_of_the_highest_filled_state_percent": {"Co 3d": 55, "O 2p": 43, "Ba 5d": 1, "the rest": 1}, "shares_of_the_lowest_empty_state_percent": {"O 2p": 26, "Te 5s": 23, "Co 3d": 3, "Te 5p": 1, "Ba 5d": 1, "the rest": 45}}, "ground_state": {"method": "r²SCAN+U", "program": "our DFT code", "energy_above_hull_meV_per_atom": 0, "magnetic_order": "antiferromagnetic"}, "notes_on_the_results": {"notes": ["The highest energy at which Ba 5p holds most of the states is −10.64 eV, and the next band begins 0.45 eV above that.", "The remaining notes are on the crystal's structure and ground state.", "The crystal's relaxation began in space group P-3m1 with 30 atoms in the primitive cell, and didn't keep that symmetry.", "The electrons with a U may settle in several states, and this is the lowest that a search found in this cell."]}, "run_times": {"this_property": ["Our DFT code, r²SCAN+U single point with density of states, 2 runs (60 atoms, 45 k-points, 240-point k-mesh for the density of states, spin-polarised): 11 min each on 16 vCPUs (AMD EPYC).", "Of these, the runs added for the analysis of the shells (methods run: r²SCAN+U) used 2.9 vCPU-hours.", "Of these, the runs added for the analysis of the band edges (methods run: r²SCAN+U) used 3.0 vCPU-hours.", "A calculation may also rest on runs that weren't added for it."]}}